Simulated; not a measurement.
{"formula": "CaMg9Ni3", "space_group": "C2/m", "property": "orbital make-up of the electronic states", "method": {"name": "r²SCAN, with Löwdin's projections of the states", "program": "our DFT code", "known_error": "In our tests on 61 crystals, our DFT code and VASP agreed within 0.05 eV on a centre and 1 point on a share nine times in ten, but another choice of orbitals often changes a share by 10 to 60% of itself, and typically moves a centre by 0.1 eV, or by 0.3 for an early metal's d and 0.7 for a metal's p."}, "notes": ["Our DFT code projects the states on free atoms' orbitals, made orthogonal by Löwdin's method, and our own script averages over energy, so counts and shares are approximate.", "A shell's centre is the mean energy of the middle 80% of its filled states, over all its element's atoms, and its marks are the means around their 10% and 90% points. Its count includes its share of the bonds, so a formally empty shell has one too.", "Energies are from the Fermi level, and states are counted down to −12 eV. A shell may have gaps between its marks, so its centre is a mean and needn't be a level. Weight in a distant band can pull a mark far out, and the centre too.", "Densities of states are of both spins, and are converged to about 5%, except beside narrow peaks and in dips. Those at the Fermi level are averaged over about 0.1 eV, so beside a steep edge they take in its tail.", "The empty d shell of Ca is projected on for the shares, and not for the counts.", "The d shell of Ca is wide enough to take in part of the neighbours' states, so its weight at the Fermi level can be too high."], "caution": "Some of these results are doubtful; see the notes after them.", "values": {"filled_shells": {"Ni 3d": {"electrons_per_atom": 9.1, "centre_eV": -1.43, "lower_mark_eV": -2.2, "upper_mark_eV": -0.7}}, "states_at_the_fermi_level_per_eV_per_atom": 0.49, "mean_states_per_eV_per_atom_in_ranges_from_the_fermi_level": {"−1.5 to 0 eV": 1.18, "−0.3 to 0 eV": 0.5, "0 to 0.3 eV": 0.47, "0 to 1.5 eV": 0.41}, "shares_at_the_fermi_level_percent": {"Ni 3d": 24, "Ca 3d": 12, "the rest": 64}, "states_at_the_fermi_level_per_eV_per_atom_of_its_element": {"Ca 3d": 0.79, "Ni 3d": 0.51}}, "structure": {"cell": {"a": 5.439, "b": 13.902, "c": 7.06, "beta": 110.87}, "sites": [["Ca", "2a", 0, 0, 0], ["Mg", "2c", 0, 0, 0.5], ["Mg", "8j", 0.0855, 0.3858, 0.2158], ["Mg", "8j", 0.1521, 0.1796, 0.3207], ["Ni", "2d", 0, 0.5, 0.5], ["Ni", "4e", 0.25, 0.25, 0]], "relaxed_in": "r²SCAN", "starting_structure": "a calculated one from the Alexandria database"}, "ground_state": {"method": "r²SCAN", "program": "our DFT code", "energy_above_hull_meV_per_atom": 66, "magnetic_order": "none"}, "notes_on_the_results": {"notes": ["Within 1.5 eV of the Fermi level the density of states, per eV and atom and averaged over about 0.1 eV, is highest (2.98) at −1.35 eV. It stays above half of that from −1.58 to −1.18 eV, which reaches beyond those 1.5 eV. Within 1.5 eV of the Fermi level it is lowest (0.33) at the upper end of that range.", "The rest of the states lies in shells that aren't named, such as most elements' outer s, or in no orbital, as between the atoms. At the Fermi level it is so large that the named shells are a poor description. Most metals' empty p shells aren't projected on, so their neighbours' counts and shares take in part of that weight."]}, "run_times": {"this_property": ["Our DFT code, r²SCAN single point with density of states, 2 runs (13 atoms, 384 k-points, 1,960-point k-mesh for the density of states): 74 to 82 s each on 16 vCPUs.", "Of these, the runs added for the analysis of the shells (methods run: r²SCAN) used 20 vCPU-minutes.", "Of these, the runs added for the analysis of the Fermi level (methods run: r²SCAN) used 22 vCPU-minutes.", "A calculation may also rest on runs that weren't added for it."]}}